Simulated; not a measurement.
{"formula": "BeTe", "space_group": "F-43m", "property": "relaxed structure and ground state", "method": {"name": "LDA", "program": "dft", "in_general": "The crystal is relaxed with density functional theory in a plane-wave PAW code, using LDA, the local density approximation, with spin. DFT starts from a learned potential's guess (PET-MAD or PET-OMat) where that lies near the starting structure, and from the starting structure too where the guess goes far. A few collinear magnetic orders are tried wherever a moment survives, and the relaxation keeps the starting symmetry unless such an order lowers it. All this is at 0 K, for perfectly ordered crystals, without zero-point energy, spin–orbit coupling, a Hubbard U or long-range dispersion forces.", "caveats": ["Spin–orbit coupling, which is left out, may narrow this gap. In our tests on 257 tellurides, pooled over methods from PBE and r²SCAN to hybrids and G₀W₀, it took 0.2 eV off the gap in the median, and up to 0.6.", "Its PAW files were made for PBE, and in tests two programs' LDA formation energies typically differed by 0.01 eV per atom, and by 0.02 in oxides."]}, "values": {"volume_Å3_per_atom": 21.44, "density_g_per_cm3": 5.29, "formation_energy_eV_per_atom": -0.359, "band_gap_eV": 1.79, "least_direct_gap_eV": 3.59, "magnetic_order": "none"}, "structure": {"cell": {"a": 5.556}, "sites": [["Be", "4a", 0, 0, 0], ["Te", "4c", 0.25, 0.25, 0.25]], "relaxed_in": "LDA", "starting_structure": "a calculated one from the Materials Project", "before_relaxation": {"space_group": "F-43m", "cell": {"a": 5.663}, "sites": [["Be", "4a", 0, 0, 0], ["Te", "4c", 0.25, 0.25, 0.25]]}}, "notes_on_the_results": {"notes": ["Relaxed BeTe: space group F-43m, 2 atoms in the primitive cell, 21.44 Å³ per atom, 5.29 g/cm³", "Neighbours: Be has 4 Te at 2.41 Å [BeTe₄ tetrahedron]. Te has 4 Be at 2.41 Å. The shortest Be–Be distance is 3.93 Å.", "Formation energy: −0.359 eV per atom, from hcp Be (space group P6_3/mmc) and trigonal Te (space group P3_121).", "Magnetism: no moments survive from a start with parallel spins.", "Band gap (LDA): 1.79 eV, indirect, from Γ to X. The least direct gap is 3.59 eV, at Γ. Spin–orbit coupling, which is left out, may narrow this gap. In our tests on 257 tellurides, pooled over methods from PBE and r²SCAN to hybrids and G₀W₀, it took 0.2 eV off the gap in the median, and up to 0.6."]}, "run_times": {"this_calculation": ["LDA single point, 2 runs (2 atoms): 1 s (6×6×6 k-mesh, spin-polarised) and 2 s (1,024 k-points) on 4 vCPUs (Intel Xeon).", "LDA relaxation (2 atoms, 6×6×6 k-mesh, 4 steps): 3 s on 4 vCPUs (Intel Xeon).", "LDA single point with band energies, 2 runs (2 atoms, 6×6×6 k-mesh): 2 s (bands at 11 k-points) and 3 s (bands at 68 k-points) on 4 vCPUs (Intel Xeon).", "Together these used 44 vCPU-seconds."]}}